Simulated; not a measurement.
{"formula": "La2CrNi3As4", "space_group": "P-4m2", "property": "band gap", "method": {"name": "HSE06, without phonons or spin–orbit coupling", "program": "dft", "known_error": "In our tests HSE06 closed several narrow gaps, of up to 0.3 eV, and an optical one of 0.75 eV. A zero can also be false where the real crystal has a lower symmetry."}, "notes": ["The run keeps the crystal's symmetry, so it could miss a gap that needs orbitals or charges to order.", "The remaining notes are on the crystal's structure and ground state.", "r²SCAN puts the magnetic metals Cr, Fe and Co too low in energy beside many of their compounds, so one that has been made can seem unstable, most of all where that element is among its competing phases.", "r²SCAN can give a metal moments that are too large, or that the real one lacks, and can choose the wrong order."], "structure": {"cell": {"a": 4.279, "c": 9.686}, "sites": [["La", "2g", 0, 0.5, 0.2582], ["Cr", "1a", 0, 0, 0], ["Ni", "1b", 0.5, 0.5, 0], ["Ni", "2g", 0, 0.5, 0.6092], ["As", "1c", 0.5, 0.5, 0.5], ["As", "1d", 0, 0, 0.5], ["As", "2g", 0, 0.5, 0.8616]], "relaxed_in": "r²SCAN", "starting_structure": "a calculated one from the Alexandria database"}, "values": {"band_gap_eV": 0.0}, "ground_state": {"method": "r²SCAN", "program": "dft", "energy_above_hull_meV_per_atom": 54, "band_gap_eV": 0.0, "magnetic_order": "ferromagnetic"}, "notes_on_the_results": {"notes": ["Neither spin has a gap at the Fermi level in HSE06."]}, "run_times": {"this_property": ["HSE06 single point with band energies (10 atoms, 147 k-points, bands at 13 k-points, spin-polarised): 3.5 min on 16 vCPUs (AMD EPYC).", "HSE06 single point (10 atoms, 147 k-points, spin-polarised): 1.8 min on 16 vCPUs (AMD EPYC).", "Together these used 84 vCPU-minutes."]}}